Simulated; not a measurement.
{"formula": "NaFePO4", "space_group": "Pnma", "property": "band gap and magnetic moments under pressure", "method": {"name": "r²SCAN+U (U = 2.5 eV on Fe), from cells of slightly less and more volume with the shape and atoms relaxed, at 0 K", "program": "dft", "known_error": "In our tests of r²SCAN on nine mostly stiff crystals without moments, the gap's dE/d ln V was on average 1.0 eV from the measured one and its dE/dP 7 meV per GPa, though a soft crystal's error per GPa can be many times that, and those tests say nothing of a magnet's slopes."}, "notes": ["The remaining notes are on the crystal's structure and ground state.", "In our tests on oxides, the gap in r²SCAN with a U missed measured ones by 0.5 eV on average, and was about as often too wide as too narrow.", "r²SCAN+U can choose the wrong magnetic order, or give one to a crystal that really has none."], "caution": "Some of these results are doubtful; see the notes after them.", "structure": {"cell": {"a": 10.137, "b": 6.267, "c": 5.112}, "sites": [["Na", "4a", 0, 0, 0], ["Fe", "4c", 0.1584, 0.25, 0.4927], ["P", "4c", 0.3151, 0.25, 0.9861], ["O", "4c", 0.1675, 0.25, 0.8993], ["O", "4c", 0.3305, 0.25, 0.2861], ["O", "8d", 0.1171, 0.5499, 0.3741]], "relaxed_in": "r²SCAN+U (U = 2.5 eV on Fe)", "starting_structure": "a calculated one from the Materials Project"}, "values": {"gap_slope_with_pressure_meV_per_GPa": null, "gap_slope_with_log_volume_eV": null, "least_direct_gap_slope_with_log_volume_eV": null, "log_moment_slope_with_log_volume": null, "hydrostatic_bulk_modulus_GPa": null}, "ground_state": {"method": "r²SCAN+U", "program": "dft", "energy_above_hull_meV_per_atom": 45, "band_gap_eV": 3.46, "magnetic_order": "antiferromagnetic"}, "notes_on_the_results": {"notes": ["The atoms move on by up to 0.45 Å once they are relaxed more tightly, even with no strain, so the numbers that follow may be far off, and don't count as results. With 2% less and more volume (steps of 0.02 in ln V), and the shape and atoms relaxed, in the same magnetic order, the pressure changes by +1.37 and −1.11 GPa, which is a bulk modulus of 61.9 GPa. Each 1% of volume changes a by 0.67%, b by 0.04% and c by 0.29%. The r²SCAN+U gap changes by +22 meV when squeezed and by −26 meV when stretched, so dE/d ln V is −1.20 eV and dE/dP is 19.4 meV per GPa. The gap stays direct, so the least direct gap has nearly the same slope. The integral of the spin density's size, which is 0.57 μB per atom, changes by −0.15% when squeezed and by +0.18% when stretched, so d ln m/d ln V is 0.08.", "A small strain leads to a lower energy, so the structure may be unstable, and these results are for it with its symmetry kept.", "The remaining notes are on the crystal's structure and ground state.", "The crystal lies 45 meV per atom above another structure of this formula, a measured one (COD 4001804) in space group Pnma too but with its atoms arranged differently."]}, "run_times": {"this_property": ["r²SCAN+U relaxation in a fixed cell, 9 runs (56 atoms, 60 k-points, spin-polarised): from 2.2 min (4 steps) to 5.9 min (10 steps) on 16 vCPUs, summing to 38 min.", "r²SCAN+U single point with band energies, 3 runs (56 atoms, 60 k-points, bands at 39 k-points, spin-polarised): 91 s to 3.3 min each on 16 vCPUs, summing to 6.7 min.", "Together these used 12 vCPU-hours."]}}